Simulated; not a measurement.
{"formula": "RbSn2BrCl4", "space_group": "I4/mcm", "property": "spin–orbit splittings at the band edges", "method": {"name": "r²SCAN with spin–orbit coupling", "program": "dft", "known_error": "In our tests on 11 semiconductors with no atom heavier than tellurium, r²SCAN's split-off energies were typically 5% under the measured ones (in Carrier and Wei, arXiv:cond-mat/0403409), while its gaps are usually too narrow, and its spin splittings have had only one test against measurement (Sakano et al., arXiv:1205.3005)."}, "notes": ["The bands, and so the gap, were made self-consistent with spin–orbit coupling, with no atom moved.", "The crystal has an inversion, which with time reversal keeps every level twofold, so no band's spins are split.", "Coordinates of k are in the reciprocal axes of the conventional cell.", "The remaining notes are on the crystal's structure and ground state.", "The gap of a halide in r²SCAN+rVV10 is typically 25 to 35% too narrow, by our tests."], "values": {"r²SCAN_gap_without_the_coupling_eV": 2.87, "r²SCAN_gap_with_the_coupling_eV": 2.82, "valence_top_at": "zone-boundary point k = (0.5, 0.5, 0)", "conduction_bottom_at": "zone-boundary point k = (0, 0, 1)", "valence_spin_splitting_meV": 0, "valence_spin_splitting_coefficient_α_eV_Å": 0, "conduction_spin_splitting_meV": 0, "conduction_spin_splitting_coefficient_α_eV_Å": 0}, "structure": {"cell": {"a": 8.198, "c": 14.1}, "sites": [["Rb", "4a", 0, 0, 0.25], ["Sn", "8h", 0.1769, 0.6769, 0], ["Br", "4c", 0, 0, 0], ["Cl", "16l", 0.1701, 0.6701, 0.3671]], "relaxed_in": "r²SCAN+rVV10", "starting_structure": "a calculated one, made by putting other elements into a structure from the Materials Project or the Crystallography Open Database and relaxing it with the learned potential PET-OMat"}, "ground_state": {"method": "r²SCAN+rVV10", "program": "dft", "energy_above_hull_meV_per_atom": 14, "magnetic_order": "none"}, "notes_on_the_results": {"notes": ["Without the coupling, neither edge is a threefold level that lies clear of the other bands, so no split-off energy is given."]}, "run_times": {"this_property": ["r²SCAN single point, 2 runs (16 atoms): 12 s (3×3×3 k-mesh) and 24 s (5×5×5 k-mesh) on 4 vCPUs (Intel Xeon).", "r²SCAN single point with band energies (16 atoms, 3×3×3 k-mesh, bands at 37 k-points): 9 s on 16 vCPUs (Intel Xeon).", "r²SCAN single point with band energies, 2 runs (16 atoms, 3×3×3 k-mesh): 16 s (bands at 10 k-points) and 23 s (bands at 24 k-points) on 4 vCPUs (Intel Xeon).", "r²SCAN+SOC single point with band energies (16 atoms, 3×3×3 k-mesh, with a search for the band edges over many further k-points): 14 s on 16 vCPUs (Intel Xeon).", "Together these used 11 vCPU-minutes."]}}